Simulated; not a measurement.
{"formula": "MnIr2", "space_group": "Cm", "property": "surface energy and work function", "of": {"face": "(1 0 0)", "terminations": ["Mn, with Ir at 0.98 Å beneath it as cut", "Ir, with Mn at 1.11 Å beneath it as cut"]}, "method": {"name": "r²SCAN on a slab", "program": "dft", "known_error": "In our r²SCAN tests on four faces of Fe and Ni, work functions were 0.25 to 1.0 eV too low, and Fe's mean surface energy matched measurement; other magnets' are untested."}, "notes": ["Those differ slightly, which adds to the error of any difference between the runs, and can by itself fail a check.", "The slab was started in the crystal's magnetic order, and no other was tried at the face.", "The surface stress is rough: in our test on one face of a metal, it went from 0.8 to 1.9 N/m with the mesh and the thickness.", "The moments are sizes, for each element's outermost atoms, however deep those lie. Each is within a sphere whose radius is about 0.4 of its atom's shortest bond, so a change in that bond at the face changes the value by that alone.", "The slab's two sides differ, so its energy and stress are their means, and any pair of numbers is in the order of the terminations.", "The slab is bare and stoichiometric. A learned potential (PET-OMat) chose its cut and starting positions, from which r²SCAN relaxed it, with its middle held. A reconstruction may have been missed, and no other thickness was tried.", "The values leave out spin–orbit coupling.", "The remaining notes are on the crystal's structure and ground state.", "r²SCAN can give a metal moments that are too large, or that the real one lacks, and can choose the wrong order.", "r²SCAN's large moments on Mn made several metals' volumes over 5% too large in our tests."], "caution": "The crystal's structure or ground state is in some doubt; see the notes after the results.", "values": {"mean_surface_energy_J_per_m2": 2.54, "work_function_eV": [4.39, 4.77], "mean_tensile_surface_stress_averaged_over_directions_N_per_m": 3.1, "outer_atoms_move_out_from_slab_middle_A": [{"Mn": -0.09}, {"Ir": -0.14}], "moment_within_spheres_of_topmost_atoms_μB": [{"Mn": 3.94}, {"Mn": 3.94}], "their_moment_within_spheres_in_the_crystal_μB": [{"Mn": 3.6}, {"Mn": 3.69}]}, "structure": {"cell": {"a": 9.834, "b": 2.737, "c": 6.424, "beta": 103.56}, "sites": [["Mn", "2a", 0, 0, 0], ["Mn", "2a", 0.3246, 0, 0.6611], ["Ir", "2a", 0.0494, 0, 0.6126], ["Ir", "2a", 0.3836, 0, 0.2775], ["Ir", "2a", 0.6603, 0, 0.3284], ["Ir", "2a", 0.7216, 0, 0.9413]], "relaxed_in": "r²SCAN", "starting_structure": "a calculated one from the Alexandria database", "slab": {"atoms": 36, "thickness_A": 14.3, "surface_cell": {"a": 5.47, "b": 6.42, "gamma": 90.0}}}, "ground_state": {"method": "r²SCAN", "program": "dft", "energy_above_hull_meV_per_atom": 46, "magnetic_order": "antiferromagnetic"}, "notes_on_the_results": {"notes": ["The cut breaks 22.7 Ir–Ir (2.67 to 2.74 Å), 22.7 Mn–Ir (2.66 to 2.70 Å) and 11.4 Mn–Mn (2.77 to 2.83 Å) bonds per nm², for the two new faces together.", "Another cut of this face gives 2.42 J/m², as the mean of its two sides.", "The remaining notes are on the crystal's structure and ground state.", "In its magnetic order, a distortion strains the crystal by up to 0.4% and shifts atoms by up to 0.03 Å, which is averaged out in the structure that is given."]}, "run_times": {"this_property": ["The learned potential PET-OMat, first guess at the structure, which DFT may not use (12 atoms): 11 s on 4 vCPUs (AMD EPYC).", "The learned potential PET-OMat, screening and relaxations of candidate slabs, 3 runs (at most 96 atoms): from 49 s (1 face) to 5.0 min (14 faces) on 16 vCPUs (AMD EPYC), summing to 7.7 min.", "r²SCAN relaxation in a fixed cell (36 atoms, 35 k-points, spin-polarised, cell with vacuum, 6 steps): 6 s on one H100 GPU.", "r²SCAN relaxation in a fixed cell, 2 runs (spin-polarised, cell with vacuum, 5 steps): 99 s (36 atoms, 35 k-points) and 2.2 min (24 atoms, 56 k-points) on 16 vCPUs (Intel Xeon).", "r²SCAN single point (36 atoms, 80 k-points, spin-polarised, cell with vacuum): 3.7 min on 16 vCPUs (Intel Xeon).", "r²SCAN single point, 3 runs (spin-polarised): from 6 s (24 atoms, 110 k-points, cell with vacuum) to 7 s (12 atoms, 1,280 k-points) on one H100 GPU, summing to 20 s.", "r²SCAN single point (36 atoms, 80 k-points, spin-polarised, cell with vacuum): 17 min on 16 vCPUs (Intel Xeon 6975P-C).", "r²SCAN relaxation in a fixed cell, 3 runs (spin-polarised, cell with vacuum, 5 steps): from 94 s (24 atoms, 56 k-points) to 3.9 min (36 atoms, 42 k-points) on 16 vCPUs, summing to 8.2 min.", "r²SCAN single point, 4 runs (spin-polarised): from 1.9 min (24 atoms, 110 k-points, cell with vacuum) to 3.6 min (36 atoms, 90 k-points, cell with vacuum) on 16 vCPUs (Intel Xeon), summing to 10 min.", "Together these used 14 vCPU-hours and 26 s of an H100.", "These runs were for 6 cuts of its faces together."]}}